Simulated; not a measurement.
{"title": "PH₂C(CH₃)₃(g) → PH₂* + C(CH₃)₃*, at two bonded surface atoms (bare Si and bare Si) on otherwise H-covered Si(110)", "sort": "dissociative adsorption", "process": "epitaxy on Si from the vapour, or its doping, pretreatment or contamination", "equation": "PH₂C(CH₃)₃(g) → PH₂* + C(CH₃)₃*", "surface": "H-covered Si(110): unreconstructed. Each dangling bond bears H, except at the reacting site. The site is two bonded surface atoms (Si and Si), which are bare. What it costs to uncover a site isn't counted. In the equation, * marks a group on the surface.", "molecules": ["tert-butylphosphine"], "series": [{"series": "dissociative adsorption, as the reaction changes (crystal: Si; face: (110); cover of the other sites: H; at two bonded surface atoms (bare Si and bare Si))", "what_changes": "the reaction", "here": "PH₂C(CH₃)₃(g) → PH₂* + C(CH₃)₃*"}, {"series": "dissociative adsorption, as the face changes (reaction: PH₂C(CH₃)₃(g) → PH₂* + C(CH₃)₃*; crystal: Si; cover of the other sites: H)", "what_changes": "the face", "here": "(110), at two bonded surface atoms (bare Si and bare Si)"}, {"series": "dissociative adsorption, as the crystal changes (reaction: PH₂C(CH₃)₃(g) → PH₂* + C(CH₃)₃*; face: (110); cover of the other sites: H; site: two bonded surface atoms)", "what_changes": "the crystal", "here": "Si, at two bonded surface atoms (bare Si and bare Si)"}], "method": {"slab": "The slab has 5 atomic layers, and was built at the bulk's r²SCAN+rVV10 lattice constants. Its lowest layer is held, as is the underside's ending of H. The top's reconstruction and cover were chosen, and weren't tested against others. For this record DFT relaxed all but the 24 held atoms of the slab's 82 (Si₆₀H₂₂), in a periodic cell of 11.53 by 10.87 Å at 90° (1.25 nm²) that is 25 Å high.", "dft": "Plane-wave PAW DFT in our DFT code, with a cutoff of 510 eV (around which the plane waves fade out), a 2×2 mesh of k-points shifted from Γ by 0.5 and 0.5 of a step, Gaussian smearing of 0.02 eV and a dipole correction. Each gas is one molecule in a box, at the same cutoff. Structures were converged on r²SCAN+rVV10's own forces, to 0.03 eV/Å unless a doubt says otherwise, by our optimiser, in which a learned potential only chooses the next point. Each energy is then a single point with a search for lower electronic states, magnetic ones included. The values in HSE06-D3(BJ), rev-vdW-DF2 and RPBE are such single points on r²SCAN+rVV10's structures, and not those methods' own minima or saddles. RPBE has no dispersion term, so can put a state that dispersion binds, as it does a large adsorbed molecule, far too high.", "search": "Paths were searched with the potential PET-MAD (PET-MAD-S 1.6, learned from r²SCAN without spin), with D3(BJ) added. From 2 choices of reacting atoms it relaxed 240 poses with the bonds half made, tried to climb from 39 of them to saddles, and drove the bonds from 78 other starts, and found 0 paths. A path, or another reaction altogether, may exist."}, "known_errors": ["This sort of step missed our check against measurements. Against 3 measured activation energies of hydrides' and HCl's sticking on Si(001) and Ge(001), with zero-point terms added and the lowest of our mechanisms for each, r²SCAN+rVV10 was off by 0.33 eV on average (98% of their mean size), and too low in each. On the same structures the error was 0.26 eV (77%) in HSE06-D3(BJ), 0.21 eV (62%) in rev-vdW-DF2, 0.19 eV (57%) in RPBE. An apparent activation energy of sticking is only a rough measure of the saddle's energy from the gas.", "In 94 random steps of this kind, a second search with two to four times the tries found a path more than 0.1 eV lower, or one with no barrier, in 6, where barriers averaged 1.0 eV. Six slower ones hadn't ended, and neither search can find a mechanism that wasn't among its routes.", "On our structures, mostly of non-metals, VASP's single points repeated 133 of r²SCAN+rVV10's barriers to 0.008 eV on average (1% of their mean size), and 159 reaction energies to 0.012 eV (1%). A finer k-mesh moved such values by under 0.01 eV on average (under 1%), and by 0.17 eV at most.", "Energies are electronic ones, extrapolated to no smearing, with no zero-point, thermal or entropy terms and no spin–orbit coupling. They hold for this slab and coverage, and the slab's size wasn't varied for this case."], "reacting_bonds": {"where_the_product's_search_began": "PH₂ goes to a surface Si atom and C(CH₃)₃ to the other", "bonds_to_form": ["P83–Si2", "C84–Si5"], "bonds_to_break": ["P83–C84"]}, "outcome": "No path for this step was found, so the barrier is unknown. One search ended thus: “The search with the potential found no path.” The product is the lowest that a separate search with the potential found, relaxed by DFT.", "values": [{"quantity": "barrier", "definition": "No path was found.", "eV": null}, {"quantity": "reaction energy", "definition": "The energy of the surface after the step less that of the reactants apart. It's negative where the step releases energy.", "eV": {"r²SCAN+rVV10": -2.04, "HSE06-D3(BJ)": -2.24, "rev-vdW-DF2": -1.81, "RPBE": -0.54}, "agreement": "The slab's 3 methods with dispersion agree on the sign, and span 0.43 eV, or 21% of r²SCAN+rVV10's value. RPBE, without dispersion, has the same sign as r²SCAN+rVV10."}], "states": {"about": "All of these are r²SCAN+rVV10's, unless a key names another method. An atom's number is its place in the cell, and a bonded neighbour is any atom within about 1.3 times the sum of the covalent radii, which at a saddle can be a mere contact. Energies count from the surface before the step, with any arriving gas far away. Stiff vibrations are the harmonic ones above 1300 cm⁻¹, of the atoms around the reacting bonds alone. Bader's charges are left out where their basins were doubtful, and on a slab with covalent bonds between like atoms, where their signs can mislead. Löwdin's are on another scale, and are too positive by the electrons that their orbitals miss, as their mean shows. A slab's gap and edges are those of the whole thin slab at its k-points, surface states and underside included, so they aren't the material's own. Those points omit Γ, so they can overstate even the slab's gap, and serve only to compare states. Where a molecule has no bound empty level, its LUMO is a state of its box. The dipole is the whole cell's, and is positive where its positive end is on top.", "in_order": [{"state": "the surface before the step", "is": "a minimum", "bonded_neighbours_Å": {"Si2": "Si5 2.28, Si4 2.37, Si14 2.41", "Si5": "Si2 2.28, Si17 2.32, Si3 2.34"}, "loewdin_charges_e": {"Si2": -0.14, "Si5": 0.22, "mean of all atoms": 0.04}, "gap_eV": {"r²SCAN+rVV10": 1.0, "HSE06-D3(BJ)": 1.41}, "band_edges_from_the_vacuum_eV": {"r²SCAN+rVV10": {"highest_filled": -5.14, "lowest_empty": -4.15}, "HSE06-D3(BJ)": {"highest_filled": -5.35, "lowest_empty": -3.94}}, "dipole_e_Å": -0.07}, {"state": "the arriving gas", "is": "a molecule of PC₄H₁₁", "lengths_Å": {"P83–C84": 1.88}, "stiff_vibrations_per_cm": [2367, 2375], "bonded_neighbours_Å": {"P83": "H98 1.42, H97 1.42, C84 1.88", "C84": "C89 1.53, C93 1.53, C85 1.53, P83 1.88"}, "loewdin_charges_e": {"P83": 0.2, "C84": -0.04, "mean of all atoms": 0.03}, "homo_lumo_gap_eV": {"r²SCAN+rVV10": 5.8, "HSE06-D3(BJ)": 6.06}}, {"state": "the surface after the step", "is": "a minimum", "energy_eV": -2.04, "lengths_Å": {"P83–Si2": 2.29, "C84–Si5": 1.97, "P83–C84": 3.82}, "stiff_vibrations_per_cm": [2383, 2424], "bonded_neighbours_Å": {"Si2": "P83 2.29, Si5 2.35, Si14 2.35, Si4 2.35", "Si5": "C84 1.97, Si2 2.35, Si3 2.36, Si17 2.43", "P83": "H97 1.41, H98 1.42, Si2 2.29", "C84": "C85 1.52, C89 1.53, C93 1.54, Si5 1.97"}, "loewdin_charges_e": {"Si2": 0.11, "Si5": 0.28, "P83": -0.01, "C84": -0.1, "mean of all atoms": 0.04}, "gap_eV": {"r²SCAN+rVV10": 2.05, "HSE06-D3(BJ)": 2.49}, "band_edges_from_the_vacuum_eV": {"r²SCAN+rVV10": {"highest_filled": -5.15, "lowest_empty": -3.1}, "HSE06-D3(BJ)": {"highest_filled": -5.39, "lowest_empty": -2.9}}, "dipole_e_Å": 0.09}]}, "structures": {"about": "Positions in Å of the reacting groups and the atoms that hold them, with the vacuum along +z. The slab is periodic in its plane, so two bonded atoms may be printed a cell apart. The minima and saddles are r²SCAN+rVV10's.", "the surface before the step": "Si2 3.76 1.16 15.19; Si3 7.64 1.33 14.81; Si4 1.95 2.67 14.86; Si5 5.56 2.34 14.45; Si14 3.89 0.05 13.05; Si17 5.74 4.12 12.97", "the surface after the step": "Si2 3.80 1.32 14.92; Si3 7.69 1.31 14.86; Si4 1.89 2.69 14.84; Si5 5.74 2.62 15.13; Si14 3.83 -0.01 12.98; Si17 5.76 4.04 13.16; P83 3.63 0.09 16.84; C84 5.75 3.26 17.00; C85 6.53 4.55 17.12; H86 6.58 4.86 18.17; H87 7.56 4.43 16.76; H88 6.06 5.36 16.56; C89 4.35 3.50 17.54; H90 4.43 3.90 18.56; H91 3.79 4.23 16.95; H92 3.75 2.59 17.61; C93 6.46 2.21 17.87; H94 7.52 2.13 17.63; H95 6.37 2.52 18.91; H96 6.01 1.21 17.79; H97 3.74 -1.18 16.22; H98 2.21 0.07 16.83"}, "run_times": ["relaxations with the learned potential PET-MAD and D3(BJ) (82 atoms): 29 s on 8 vCPUs (AMD EPYC).", "search for the step's paths with the learned potential PET-MAD and D3(BJ), 2 runs (98 atoms): 5,706 to 7,728 s each on 16 vCPUs (AMD EPYC, Intel Xeon).", "search for the lowest product with the learned potential PET-MAD and D3(BJ) (98 atoms): 491 s on 16 vCPUs (AMD EPYC).", "r²SCAN+rVV10 relaxation in our DFT code, with the learned potential PET-MAD choosing the steps, 2 runs (82 to 98 atoms): 37 to 48 s each on 16 vCPUs (AMD EPYC, Intel Xeon).", "r²SCAN+rVV10 single point in our DFT code, with a search for lower electronic states, 2 runs (82 to 98 atoms): 81 to 108 s each on 16 vCPUs (AMD EPYC).", "r²SCAN+rVV10 relaxation of a molecule in our DFT code, with the learned potential PET-MAD choosing the steps (16 atoms): 19 s on 8 vCPUs (AMD EPYC).", "r²SCAN+rVV10 single point of a molecule in our DFT code, with a search for lower electronic states (16 atoms): 26 s on 8 vCPUs (AMD EPYC).", "rev-vdW-DF2 single point of a molecule in our DFT code, with a search for lower electronic states (16 atoms): 16 s on 8 vCPUs (AMD EPYC).", "RPBE single point of a molecule in our DFT code, with a search for lower electronic states (16 atoms): 11 s on 8 vCPUs (AMD EPYC).", "HSE06-D3(BJ) single point of a molecule in our DFT code, with a search for lower electronic states (16 atoms): 23 s on 8 vCPUs (AMD EPYC).", "rev-vdW-DF2 single point in our DFT code, with a search for lower electronic states, 2 runs (82 to 98 atoms): 43 to 61 s each on 16 vCPUs (AMD EPYC).", "RPBE single point in our DFT code, with a search for lower electronic states, 2 runs (82 to 98 atoms): 32 to 44 s each on 16 vCPUs (AMD EPYC).", "HSE06-D3(BJ) single point in our DFT code, with a search for lower electronic states, 2 runs (82 to 98 atoms): 17 to 18 s each on one H200.", "r²SCAN+rVV10 force constants by finite differences in our DFT code, 2 runs (82 to 98 atoms): 221 to 677 s each on 16 vCPUs (AMD EPYC).", "r²SCAN+rVV10 force constants by finite differences in our DFT code (16 atoms): 229 s on 8 vCPUs (AMD EPYC)."]}